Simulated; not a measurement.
{"formula": "(NH4)2InF5", "space_group": "C2/c", "property": "electric field gradients and quadrupole couplings", "method": {"name": "r²SCAN+rVV10", "program": "dft", "known_error": "In our tests on 74 crystals, 83 quadrupole couplings of various elements lay typically 10% from the measured ones, and within 25% four times in five, though small ones can be far off."}, "notes": ["The gradients are for atoms at rest. Vzz is the tensor's principal value of largest size. A coupling is the size of eQVzz/h, for the isotope's tabulated quadrupole moment Q (Stone, IAEA, INDC(NDS)-0833, 2021). A site's number counts its element's sites in the structure's order.", "Spin–orbit coupling is left out, which can move the gradients at and beside In. In our tests it moved some heavy elements' by next to nothing, and Bi's in Bi₂Se₃ by over half.", "Our tests had no ²H, and no ¹⁴N in a molecule. Where water or a CH₃, NH₃ or NH₄ group turns, a measured coupling is an average, and can be far smaller.", "The remaining notes are on the crystal's structure and ground state.", "The gap in r²SCAN+rVV10 is typically 20 to 30% too narrow, by our tests."], "values": {"sites": {"N": {"Vzz_1e21_V_per_m2": -0.22, "asymmetry": 0.58, "isotope": "14N", "quadrupole_coupling_size_MHz": 0.108, "highest_NQR_line_MHz": 0.096}, "H1": {"Vzz_1e21_V_per_m2": 2.91, "asymmetry": 0.03, "isotope": "2H", "quadrupole_coupling_size_MHz": 0.201, "highest_NQR_line_MHz": 0.152}, "H2": {"Vzz_1e21_V_per_m2": 2.77, "asymmetry": 0.02, "isotope": "2H", "quadrupole_coupling_size_MHz": 0.191, "highest_NQR_line_MHz": 0.144}, "H3": {"Vzz_1e21_V_per_m2": 2.82, "asymmetry": 0.05, "isotope": "2H", "quadrupole_coupling_size_MHz": 0.195, "highest_NQR_line_MHz": 0.149}, "H4": {"Vzz_1e21_V_per_m2": 2.71, "asymmetry": 0.01, "isotope": "2H", "quadrupole_coupling_size_MHz": 0.187, "highest_NQR_line_MHz": 0.141}, "In": {"Vzz_1e21_V_per_m2": 7.77, "asymmetry": 0.14, "Vzz_axis": "towards a neighbouring F", "isotope": "115In", "quadrupole_coupling_size_MHz": 145, "highest_NQR_line_MHz": 24.1}, "F1": {"Vzz_1e21_V_per_m2": 8.65, "asymmetry": 0.4}, "F2": {"Vzz_1e21_V_per_m2": 7.56, "asymmetry": 0.37}, "F3": {"Vzz_1e21_V_per_m2": 7.95, "asymmetry": 0.31}}}, "structure": {"cell": {"a": 11.163, "b": 6.794, "c": 7.814, "beta": 94.56}, "sites": [["N", "8f", 0.1676, 0.4952, 0.1794], ["H", "8f", 0.1128, 0.3991, 0.2382], ["H", "8f", 0.1187, 0.4023, 0.6058], ["H", "8f", 0.2187, 0.4187, 0.0978], ["H", "8f", 0.2253, 0.4402, 0.7729], ["In", "4a", 0, 0, 0], ["F", "4e", 0, 0.8771, 0.25], ["F", "8f", 0.0654, 0.2669, 0.4244], ["F", "8f", 0.1724, 0.1026, 0.0566]], "relaxed_in": "r²SCAN+rVV10", "starting_structure": "a calculated one from the Open Quantum Materials Database"}, "ground_state": {"method": "r²SCAN+rVV10", "program": "dft", "energy_above_hull_meV_per_atom": 0, "magnetic_order": "none"}, "notes_on_the_results": {"notes": ["Among the atoms of In, Vzz lies along 2 different directions.", "By Löwdin's projections, In's p orbital along the axis of Vzz holds 0.31 electrons, and the two across it 0.32 each on average. These counts move charge from anions to cations, so they compare only between sites with like neighbours, and to about 0.03 electron. In our tests an imbalance of under 0.2 electron followed the gradient poorly."]}, "run_times": {"this_property": ["r²SCAN+rVV10 single point with electric field gradients (32 atoms, 144 k-points): 9 s on 16 vCPUs (Intel Xeon).", "r²SCAN+rVV10 single point (32 atoms, 144 k-points): 21 s on 16 vCPUs (Intel Xeon).", "Together these used 8.0 vCPU-minutes."]}}